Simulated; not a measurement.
{"formula": "SrNiIrAl5", "space_group": "Imm2", "property": "optical response and colour of a metal", "method": {"name": "r²SCAN", "program": "dft", "known_error": "In our tests on 21 metals, its reflectance near 633 nm missed the measured one by 4 percentage points in the median, but by 19 to 28 in copper, TiN and AuAl₂, and in an earlier test by 38 in VN."}, "notes": ["The spectrum is that of independent particles, without local fields or spin–orbit coupling. The free electrons' damping isn't calculated, but taken as 0.1 eV. The transitions between bands are smeared by 0.1 eV, and their lifetimes, which would smooth peaks and dips, are left out.", "A reflectance is a flat surface's at normal incidence, and the colour is that of its mirror reflection in daylight. They and ε are means over polarisations. The film is free-standing and has that mean ε, and the sunlight is AM1.5G. The sphere is far smaller than the wavelength, and a value for a range is a mean over photon energy.", "The lowest plasmon is taken as the first energy at which ε₁ rises through zero with an ε₂ under 2, or under 5 if that zero is sharp. The strongest peak of energy loss can lie far higher. Over 8 eV ε₁ often grazes zero, so the plasmon can be many eV wide, and another zero could have counted. Its energy hasn't been tested against measurement."], "structure": {"cell": {"a": 4.07, "b": 7.192, "c": 9.96}, "sites": [["Sr", "2a", 0, 0, 0], ["Ni", "2b", 0, 0.5, 0.2359], ["Ir", "2b", 0, 0.5, 0.7723], ["Al", "2b", 0, 0.5, 0.0101], ["Al", "4d", 0, 0.1843, 0.667], ["Al", "4d", 0, 0.1929, 0.3362]], "relaxed_in": "r²SCAN", "starting_structure": "a calculated one from the Open Quantum Materials Database"}, "values": {"unscreened_plasma_energy_of_free_electrons_eV": 4.57, "least_unscreened_plasma_energy_over_polarisations_eV": 3.68, "polarisation_of_plasmon_and_onset": "along a", "lowest_plasmon_eV": 15.01, "interband_onset_eV": null, "reflectance_percent": {"450 nm": 47, "550 nm": 52, "633 nm": 56, "650 nm": 57}, "permittivity_at_633_nm": {"ε1": -5.1, "ε2": 14}, "interband_ε2": {"0.5 eV": 66, "0.75 eV": 37, "1 eV": 35, "1.25 eV": 31, "1.5 eV": 23, "2 eV": 14, "3 eV": 9.8, "5 eV": 7.3}, "plasmonic_quality_−ε1/ε2_at_633_nm": 0.37, "colour_CIELAB": {"L*": 78, "a*": 2, "b*": 6, "C*": 7}, "sunlight_absorbed_by_an_opaque_piece_percent": 39, "daylight_through_a_10_nm_film_percent": 34, "width_of_hyperbolic_range_eV": 0.0, "absorption_of_a_small_sphere_in_water_um2_per_um3": {"400 to 700 nm": 22, "700 to 1350 nm": 5.3}, "mean_interband_ε2_from_800_to_2500_nm": 35}, "ground_state": {"method": "r²SCAN", "program": "dft", "energy_above_hull_meV_per_atom": 35, "magnetic_order": "none"}, "notes_on_the_results": {"notes": ["The free electrons' plasma energy is 4.57 eV (5.5 along a, 3.7 along b and 4.4 along c). The plasmon is given for light polarised along a, where the crystal conducts best. With the transitions between bands, the lowest plasmon lies at 15.01 eV, where that polarisation's ε₁ rises through zero and ε₂, with the free electrons' part, is 0.56.", "For light polarised along a, the ε₂ of the transitions between bands is already over 1 at 0.3 eV, the lowest energy that is looked at, so no onset is given. A clear window, in which it stays under 1 just above the plasmon, is looked for only where the plasmon lies under 5 eV.", "At 633 nm, by axis, ε is −3.9 + 12i along a, −9.2 + 15i along b and −2.1 + 15i along c. Depending on the polarisation, it reflects 53% along a, 64% along b and 52% along c, a contrast of 12 points.", "The absorption of a small sphere of it in water has no strong, clear peak between 0.5 and 5 eV, but rises to 73 μm² per μm³ by 5 eV. The sphere's plasmon needs ε₁ near −3.5 and a small ε₂.", "From 2.96 eV to 3.99 eV, ε₁ is negative for one polarisation and positive for another. But to count as hyperbolic it has to be larger in size than ε₂ in both, and no such range is 0.05 eV wide. Within that stretch it comes nearest at 3.24 eV, where ε is −1.6 + 10i along a, 0.83 + 11i along b and 1.4 + 10i along c."]}, "run_times": {"this_property": ["r²SCAN single point with independent-particle optics (8 atoms, 432 k-points, 216-point k-mesh for the optics, 90 bands, k·p interpolation between the k-points): 70 s on 4 vCPUs (AMD EPYC)."]}}